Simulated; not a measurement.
{"material": "amorphous Si₃₀Ge₁₈Te₃₆Se₁₆", "nominal_atomic_percent": {"Ge": 18.0, "Se": 16.0, "Si": 30.0, "Te": 36.0}, "how_its_cells_were_made": "A learned potential (a NEP) cooled 6 melts of about 100 atoms (starting temperature 1200 K) at 0.7 K/ps, under 0.3 GPa, and another, PET-MAD, annealed them. VASP, in r²SCAN+rVV10 without spin, then relaxed each glass's atoms and volume at 0 K. The melts were cooled under a load, which was chosen to bring six trial glasses near their measured densities. So fast a quench leaves more disorder than a real glass has, and the composition may really crystallise or unmix.", "cells": 6, "density": {"method": "The volume that VASP's r²SCAN+rVV10 gave after the learned potential's quench.", "known_error": "It was about 4% under the measured density in 32 chalcogenide glasses and films.", "g_per_cm3": 4.31}, "thermal_conductivity": {"method": "Calculated by the harmonic theory of Allen and Feldman, in r²SCAN+rVV10 without spin, by our plane-wave PAW DFT code. That relaxed each cell's atoms again at its volume, to 0.003 eV/Å, and found its force constants by perturbation theory, at 300 eV and Γ. They were interpolated to 4×4×4 wavevectors, with the long-ranged forces of the Born charges. Those forces are left out in cell 4, where the filled and empty levels at that k-point, which may be a defect's, lie within 0.5 eV, and the levels there are smeared by 0.05 eV. A mode's diffusivity sums its couplings to the others by the heat flux, and we gave that sum's delta function a Gaussian's standard deviation of 0.42 to 0.44 meV, which is four spacings of the lower half of the modes. The modes have Bose–Einstein statistics, and the structure is frozen at every temperature. Anharmonicity, the long free paths of sound waves, any electrons' heat and a film's interfaces are left out.", "known_error": "It usually reads low, and it failed its check on changes. For about 35 chalcogenide glasses and films at room temperature, it gave a median of about 0.75 of the measured value, and 0.6 to 1.15 for eight in ten. Most bulk selenides read about 0.7, as did Ge₂Sb₂Te₅, the best-measured film, while one laboratory's films and two Te-rich glasses mostly read high. It followed the changes among bulk Ge–Ga–Se glasses, but among like tellurides it did worse than assuming none. Other temperatures are unchecked, and many such glasses soften or crystallise below 600 K.", "numerical_tests": "In tests on about ten chalcogenide cells, another k-point moved the value at 300 K by up to 4%, and the recommended 500 eV by about 1% at most. Leaving out the Born charges' forces lowered it by 2 to 6%. VASP's force constants, with our own sum, gave 7% more in one cell. Twice the atoms moved GeSe₂'s by −1 ± 3%.", "at_300_k_w_per_m_k": 0.144, "its_standard_error_over_the_cells": 0.001, "by_cell_at_300_k_w_per_m_k": {"1": 0.141, "2": 0.143, "3": 0.146, "4": 0.14, "5": 0.145, "6": 0.147}, "thermal_diffusivity_at_300_k_mm2_per_s": 0.117, "by_temperature_w_per_m_k": {"100 K": 0.129, "150 K": 0.137, "200 K": 0.141, "250 K": 0.143, "300 K": 0.144, "400 K": 0.145, "500 K": 0.145, "600 K": 0.146}}, "minimum_thermal_conductivity": {"method": "Cahill and Pohl's formula, for comparison, with the speeds of sound from Voigt's averages of VASP's r²SCAN+rVV10 elastic constants. For those a learned potential proposed how the ions follow a strain.", "known_error": "It reads high. For about 35 chalcogenides, the value at 300 K was a median 1.3 times the measured one, and 1.1 to 2.1 for eight in ten. Such cells' Young's moduli average about 14% under the measured ones, so the speeds are probably a little low.", "longitudinal_and_transverse_speeds_km_per_s": [2.74, 1.52], "at_300_k_w_per_m_k": 0.32, "at_high_temperature_w_per_m_k": 0.33}, "thermodynamics": {"method": "Our harmonic sums over the same r²SCAN+rVV10 modes of our DFT code, at constant volume.", "known_error": "They weren't checked against measurements. They leave out anharmonicity, expansion, the glass transition and the configurational entropy.", "heat_capacity_j_per_g_k": {"100 K": 0.195, "150 K": 0.237, "200 K": 0.261, "250 K": 0.276, "300 K": 0.285, "400 K": 0.296, "500 K": 0.301, "600 K": 0.304}, "vibrational_entropy_at_300_k_j_per_k_and_mole_of_atoms": 37.8, "zero_point_energy_mev_per_atom": 33.4}, "vibrations": {"method": "Our sums over the same harmonic r²SCAN+rVV10 modes and Allen–Feldman diffusivities of our DFT code, with the cells pooled. A participation ratio is 1 where all atoms share a mode's energy equally.", "known_error": "They weren't checked against measurements. In four cells of various glasses, VASP's wavenumbers agreed within about 5 cm⁻¹ (root mean square). So small a cell describes the lowest band poorly, and overstates a localised mode's participation ratio.", "columns": ["per cent of the modes", "their mean diffusivity in mm²/s", "per cent of the conductivity at 300 K", "their mean participation ratio at Γ", "per cent of the infrared intensity at Γ, by the Born charges of cells 1, 2, 3, 5 and 6"], "by_wavenumber_per_cm": {"0 to 50": [14.1, 0.322, 42.3, 0.3, 1.3], "50 to 100": [25.9, 0.167, 40.1, 0.37, 5.0], "100 to 150": [14.7, 0.074, 10.0, 0.27, 8.5], "150 to 200": [10.8, 0.031, 3.0, 0.14, 10.3], "200 to 250": [6.8, 0.019, 1.1, 0.09, 9.1], "250 to 300": [4.0, 0.012, 0.4, 0.08, 8.3], "300 to 350": [6.0, 0.021, 1.0, 0.07, 21.0], "350 to 400": [8.3, 0.028, 1.7, 0.08, 25.0], "400 to 450": [5.2, 0.011, 0.4, 0.06, 8.2], "450 to 500": [3.6, 0.004, 0.1, 0.04, 3.2], "500 to 550": [0.6, 0.003, 0.0, 0.04, 0.2]}}, "dielectric_response": {"method": "Perturbation theory in r²SCAN+rVV10 by our DFT code, on one shifted k-point, with the ions' part from the harmonic modes at Γ. One soft mode can dominate that part in a cell, so these are medians over cells 1, 2, 3, 5 and 6.", "known_error": "These weren't checked against measurements, and defect levels in a quenched cell's gap can inflate them. In 99 chalcogenide cells the electronic constant was a median 6% above that of a method in VASP, and the static one 9%. In cells 3, 5 and 6, the program warned that the k-points may be too few for this response.", "electronic_dielectric_constant": 10.2, "static_dielectric_constant": 13.7, "mean_born_charges_e": {"Ge": 1.52, "Se": -1.61, "Si": 1.4, "Te": -1.2}}, "run_times": ["r²SCAN+rVV10 relaxation, perturbation theory with a field and Allen–Feldman sums in our DFT code, 5 runs (100 atoms): 825 to 972 s each on 16 vCPUs (AMD EPYC).", "r²SCAN+rVV10 relaxation, perturbation theory and Allen–Feldman sums in our DFT code (100 atoms): 864 s on 16 vCPUs (AMD EPYC)."]}